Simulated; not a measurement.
{"formula": "MgCuSb", "space_group": "P6_3/mmc", "property": "relaxed structure and formation energy", "method": {"name": "r²SCAN", "program": "dft", "known_error": "On compounds other than oxides and halides in our tests, it missed measured formation enthalpies by 0.06 eV per atom and volumes by 1.6% on average. Its competing phases and elements may have used any of our builds. Put on one zero, their energies agreed within 0.13 meV per atom in nine of ten, but about one magnetic run in fifty ended in another state."}, "notes": ["A learned potential took the relaxation's first steps, and DFT finished it. No distortion of lower symmetry was looked for, except any that an order of spins or orbitals brings, so the crystal may be unstable against one.", "The values with spin–orbit coupling rest on a further run, with no atom moved. All the others leave it out.", "The hull is built from a list of measured and predicted phases of these elements, in the same method. Most of those were relaxed by a learned potential and then loosely by DFT, which in a few left the potential's cell as it was.", "In our tests the cohesive energies of 22 transition metals missed by 0.4 eV per atom on average, and a compound carries its elements' errors in proportion.", "The states at the Fermi level are averaged over about 0.1 eV.", "The formation energy is relative to hcp Mg, fcc Cu and rhombohedral Sb."], "structure": {"cell": {"a": 4.338, "c": 7.513}, "sites": [["Mg", "2a", 0, 0, 0], ["Cu", "2c", "1/3", "2/3", 0.25], ["Sb", "2d", "1/3", "2/3", 0.75]], "relaxed_in": "r²SCAN", "before_relaxation": {"source": "a guess, made by putting other elements into another crystal's structure, and relaxing or resizing it with learned potentials", "space_group": "P6_3/mmc", "cell": {"a": 4.34, "c": 7.546}, "sites": [["Mg", "2a", 0, 0, 0], ["Cu", "2c", "1/3", "2/3", 0.25], ["Sb", "2d", "1/3", "2/3", 0.75]]}}, "values": {"formation_energy_eV_per_atom": -0.151, "energy_above_hull_meV_per_atom": 186, "cohesive_energy_eV_per_atom": 2.87, "band_gap_eV": 0.0, "states_at_fermi_level_per_eV_per_atom": 0.11, "unenhanced_sommerfeld_coefficient_mJ_per_K2_per_mol_of_atoms": 0.25, "density_g_per_cm3": 5.69, "volume_Å3_per_atom": 20.41, "magnetic_order": "none", "formation_energy_with_spin_orbit_eV_per_atom": -0.15, "band_gap_with_spin_orbit_eV": 0.0, "states_at_fermi_level_with_spin_orbit_per_eV_per_atom": 0.11, "dimensions_of_bonding": 3, "is_polar": false, "nearest_neighbours_Å": {"Cu–Sb": 2.5, "Mg–Cu": 3.13}, "neighbours": {"Mg": "6 Cu at 3.13 Å and 6 Sb at 3.13 Å", "Cu": "3 Sb at 2.50 Å and 6 Mg at 3.13 Å", "Sb": "3 Cu at 2.50 Å and 6 Mg at 3.13 Å"}, "shortest_distances_of_other_pairs_Å": {"Mg–Mg": 3.76}, "lowest_mixture_of_other_formulas": [{"formula": "Mg3Sb2", "space_group": "Ia-3", "share_of_atoms": 0.556, "formation_energy_eV_per_atom": -0.517, "structure_is_from": "the Materials Project"}, {"formula": "Cu", "share_of_atoms": 0.333}, {"formula": "Sb", "share_of_atoms": 0.111}], "energy_above_that_mixture_meV_per_atom": 136}, "measured": ["Measured on MgCuSb (F-43m): volume 19.55 Å³/atom (diffraction)."], "notes_on_the_results": {"notes": ["The crystal lies 186 meV per atom above another structure of this formula, a measured one (COD 1536177) in space group F-43m. That structure has a formation energy of −0.337 eV per atom and 19.7 Å³ per atom, and is listed with 3 atoms in its primitive cell. On its own mesh of k-points, that structure's gap is zero in r²SCAN.", "The Mg₃Sb₂ in the mixture lies 21 meV per atom below its usual form, which is in space group P-3m1 (COD 1539534).", "The relaxed crystal is itself among the listed phases, one built by analogy with a form of CaCuSb.", "No lower state came from starting with parallel spins.", "It has no gap, as the valence and conduction bands overlap, by at least 0.53 eV.", "With spin–orbit coupling it has no gap, as the valence and conduction bands overlap by at least 0.68 eV. Without it there is none, as they overlap by at least 0.53 eV. The two overlaps come from different k-points, so a change in them needn't all be the coupling's."]}, "run_times": {"relaxation_and_ground_state": ["The learned potential PET-MAD, first guess at the structure, which DFT may not use (6 atoms): 11 s on 4 vCPUs (AMD EPYC).", "r²SCAN single point, 5 runs (6 atoms): from 5 s (320 k-points, light settings) to 11 s (1,008 k-points) on 4 vCPUs (Intel Xeon), summing to 42 s.", "r²SCAN relaxation (6 atoms, 405 k-points, 5 steps): 13 s on 4 vCPUs (Intel Xeon).", "r²SCAN single point with band energies, 2 runs (6 atoms, 486 k-points): 8 s (bands at 155 k-points) and 10 s (bands at 12 k-points) on 4 vCPUs.", "r²SCAN single point with band energies (6 atoms, 486 k-points, bands at 489 k-points): 4 s on 16 vCPUs (AMD EPYC).", "r²SCAN single point with density of states (6 atoms, 196 k-points, 1,568-point k-mesh for the density of states): 13 s on 4 vCPUs (Intel Xeon).", "r²SCAN+SOC single point with density of states (6 atoms, 196 k-points, 1,568-point k-mesh for the density of states): 6 s on 16 vCPUs (AMD EPYC).", "r²SCAN+SOC single point with band energies (6 atoms, 196 k-points, bands at 10 k-points): 17 s on 4 vCPUs (Intel Xeon).", "Together these used 10 vCPU-minutes."]}}